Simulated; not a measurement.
{"formula": "GdRu4Sn6", "space_group": "I-42m", "property": "Mössbauer parameters", "of": {"nucleus": "99Ru"}, "method": {"name": "r²SCAN", "program": "dft", "known_error": "In our tests its isomer shifts missed 11 measured ones by 0.06 mm/s on average, of a range of 1.9."}, "notes": ["The parameters are for atoms at rest. Velocities are for the γ ray of 89.4 keV. The coupling is eQVzz, for the excited level's tabulated quadrupole moment Q of +231 mb (Stone, IAEA, INDC(NDS)-0833, 2021).", "The hyperfine field rests on the calculated magnetic order, leaves out its orbital and dipolar parts, which can be as large, and isn't given as a value. In our tests on two oxides, with parallel spins, it was 0.9 and 2.9 times the measured one.", "The isomer shift is against Ru metal, from the density at the nucleus by a straight line that is fitted to the measured shifts of 11 sites. Four of those are complex ions, which we calculated in salts of our own choice. We haven't compared this nucleus's calculated couplings with measured ones.", "Spin–orbit coupling is left out, which can move the gradients at and beside Gd and Sn. In our tests it moved some heavy elements' by next to nothing, and Bi's in Bi₂Se₃ by over half.", "The gradients are those of the magnetic state, whose order, uneven filling of the orbitals or slight distortion can give a site a gradient or an asymmetry that the structure's symmetry forbids.", "The remaining notes are on the crystal's structure and ground state.", "r²SCAN can choose the wrong magnetic order in a metal."], "caution": "The crystal's structure or ground state is in some doubt; see the notes after the results.", "structure": {"cell": {"a": 6.876, "c": 9.801}, "sites": [["Gd", "2a", 0, 0, 0], ["Ru", "8i", 0.1737, 0.1737, 0.4224], ["Sn", "4c", 0, 0.5, 0], ["Sn", "8i", 0.175, 0.175, 0.7058]], "relaxed_in": "r²SCAN", "starting_structure": "a calculated one from the Materials Project"}, "values": {"sites": {"Ru": {"isomer_shift_mm_per_s": -0.5, "quadrupole_coupling_mm_per_s": 0.42, "Vzz_1e21_V_per_m2": 5.38, "asymmetry": 0.18, "Vzz_axis": "at 89° to its shortest bond (to Sn)", "contact_hyperfine_field_T": null}}}, "ground_state": {"method": "r²SCAN", "program": "dft", "energy_above_hull_meV_per_atom": 0, "magnetic_order": "antiferromagnetic", "kind_of_order_is_decided_in_this_method": false}, "notes_on_the_results": {"notes": ["At Ru the calculation gives a contact hyperfine field of size 0.6 to 1.3 T.", "The remaining notes are on the crystal's structure and ground state.", "The magnetic order is undecided, since the lowest states are too close to rank with confidence."]}, "run_times": {"this_property": ["r²SCAN single point with electric field gradients, 3 runs (22 atoms, spin-polarised): from 4.0 min (192 k-points) to 12 min (392 k-points) on 16 vCPUs (AMD EPYC), summing to 27 min.", "r²SCAN single point (22 atoms, 216 k-points, spin-polarised): 31 min on 16 vCPUs (AMD EPYC).", "Together these used 15 vCPU-hours."]}}